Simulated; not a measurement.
{"formula": "CaAu2GeSe4", "space_group": "I222", "property": "spin–orbit splittings at the band edges", "method": {"name": "r²SCAN with spin–orbit coupling", "program": "dft", "known_error": "In our tests on 11 semiconductors with no atom heavier than tellurium, r²SCAN's split-off energies were typically 5% under the measured ones (in Carrier and Wei, arXiv:cond-mat/0403409), while its gaps are usually too narrow, and its spin splittings have had only one test against measurement (Sakano et al., arXiv:1205.3005)."}, "notes": ["The bands, and so the gap, were made self-consistent with spin–orbit coupling, with no atom moved.", "Coordinates of k are in the reciprocal axes of the conventional cell.", "The remaining notes are on the crystal's structure and ground state.", "The gap in r²SCAN+rVV10 is typically 20 to 30% too narrow, by our tests."], "structure": {"cell": {"a": 6.584, "b": 7.136, "c": 8.773}, "sites": [["Ca", "2a", 0, 0, 0], ["Au", "4h", 0.5, 0.2866, 0], ["Ge", "2d", 0, 0.5, 0], ["Se", "8k", 0.2004, 0.3049, 0.1622]], "relaxed_in": "r²SCAN+rVV10", "starting_structure": "a calculated one from the Alexandria database"}, "values": {"r²SCAN_gap_without_the_coupling_eV": 1.16, "r²SCAN_gap_with_the_coupling_eV": 1.11, "valence_top_at": "near k = (0.08, 0, 1)", "conduction_bottom_at": "near k = (0, 0, 0.99)", "valence_spin_splitting_meV": 28, "valence_spin_splitting_coefficient_α_eV_Å": 0.19, "conduction_spin_splitting_meV": 2, "conduction_spin_splitting_coefficient_α_eV_Å": 0.12}, "ground_state": {"method": "r²SCAN+rVV10", "program": "dft", "energy_above_hull_meV_per_atom": 68, "magnetic_order": "none"}, "notes_on_the_results": {"notes": ["Without the coupling, neither edge is a threefold level that lies clear of the other bands, so no split-off energy is given.", "Spins at the valence edge: the band's two branches lie 28 meV apart. The edge lies 0.075 Å⁻¹ from the zone-boundary point k = (0, 0, 1), where time reversal makes them meet, and 7.2 meV higher than the band there. Near that point they part by 2αk, with a linear coefficient α of 0.19 eV Å along [1 0 0], 0.14 along [0 1 0], and 0.08 at right angles to both. The spins point towards the point or away from it, in a radial pattern, one way where k lies along [0 0 1] and the other way where it lies across that. Their component along any one axis makes up at most 59% of their squared length, with each direction of k weighted by its splitting squared. Rashba's pattern makes up 0% of the spins' squared length, with the same weights.", "Spins at the conduction edge: the band's two branches lie 2.5 meV apart. The edge lies 0.011 Å⁻¹ from the zone-boundary point k = (0, 0, 1), where time reversal makes them meet, and under 1 meV lower than the band there. Near that point they part by 2αk, with a linear coefficient α of 0.12 eV Å along [0 0 1] and next to nothing across it. The spins keep mostly to one axis, along [0 0 1]. Their component along it makes up 92% of their squared length, with each direction of k weighted by its splitting squared. Rashba's pattern makes up 0% of the spins' squared length, with the same weights."]}, "run_times": {"this_property": ["r²SCAN single point, 2 runs (8 atoms): 7 s (48 k-points) and 15 s (192 k-points) on 4 vCPUs (AMD EPYC).", "r²SCAN single point with band energies, 2 runs (8 atoms, 48 k-points): 10 s (bands at 8 k-points) and 21 s (bands at 70 k-points) on 4 vCPUs (AMD EPYC).", "r²SCAN+SOC single point with band energies (8 atoms, 48 k-points, with a search for the band edges over many further k-points): 40 s on 16 vCPUs (AMD EPYC).", "Together these used 14 vCPU-minutes."]}}